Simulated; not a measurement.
{"formula": "Ba3Gd2O7", "space_group": "I4/mmm", "property": "Bader charges", "method": {"name": "r²SCAN, with Bader's analysis of the density", "program": "our DFT code", "known_error": "In our tests on over 100 crystals, our DFT code's and VASP's mean charges of an element differed by 0.01 e in the median, and by about 0.3 e at most, in perchlorates, where our DFT code's match a calculation with all the electrons."}, "notes": ["Sites are numbered by element in the order of the structure's list, and are given only where an element's atoms differ by 0.05 e or more.", "A Bader charge is not an oxidation state: in a salt it's usually smaller, and in an alloy it also counts how the atoms share the space.", "Our own script averages the atoms' charges, and gives any maximum of the density on a bond between two like atoms of a non-metal or metalloid to those atoms.", "Electrons between the atoms, as in an electride, count as an atom's unless the density has a maximum there.", "The remaining notes are on the crystal's structure and ground state.", "Without a U, r²SCAN can turn an insulating oxide or halide with moments into a metal.", "r²SCAN can give a metal moments that are too large, or that the real one lacks, and can choose the wrong order."], "caution": "The crystal's structure or ground state is in some doubt; see the notes after the results.", "structure": {"cell": {"a": 4.403, "c": 22.027}, "sites": [["Ba", "2a", 0, 0, 0], ["Ba", "4e", 0, 0, 0.1847], ["Gd", "4e", 0, 0, 0.4002], ["O", "2b", 0, 0, 0.5], ["O", "4e", 0, 0, 0.2999], ["O", "8g", 0, 0.5, 0.0982]], "relaxed_in": "r²SCAN", "starting_structure": "a calculated one from the Alexandria database"}, "values": {"mean_charges_e": {"Ba": 1.57, "Gd": 2.11, "O": -1.28}, "charges_of_unlike_sites_e": {"O1": -1.2, "O2": -1.29, "O3": -1.29}, "mean_basin_volumes_Å3": {"Ba": 25.3, "Gd": 13.1, "O": 15.9}}, "ground_state": {"method": "r²SCAN", "program": "our DFT code", "energy_above_hull_meV_per_atom": 100, "magnetic_order": "ferromagnetic", "kind_of_order_is_decided_in_this_method": false}, "notes_on_the_results": {"notes": ["The remaining notes are on the crystal's structure and ground state.", "The magnetic order is undecided, since the lowest states are too close to rank with confidence."]}, "run_times": {"this_property": ["Our DFT code, r²SCAN single point with Bader charges (12 atoms, 512 k-points, spin-polarised): 35 s on 16 vCPUs (AMD EPYC)."]}}